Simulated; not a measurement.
{"series": "Ca in silicides, on a non-metal's site", "what_changes": "the host", "about": "These values are gathered from the members' own records, and the series may have further members that aren't given here. A pair of members is compared in the methods that have both. The methods disagree on it if two put it in opposite orders, each by more than any stated margin, and it's otherwise too close to tell if one is within that margin. Signs are counted likewise. A percentage is null where the mean size is within the margin. Agreement between methods doesn't show that they're right.", "quantities": [{"quantity": "the solution energy from the guest's element, with the replaced atom going to its own pure element, in eV", "methods_and_checks": [{"for": ["C49 TiSi₂ (Si site)", "TiSi (Si site)", "TiSi₂ (Si site)", "Ti₅Si₃ (Si site)", "CoSi₂ (Si site)", "NiSi (Si site)", "NiSi₂ (Si site)", "Ni₂Si (Si site)", "Ni₃Si (Si site)", "ZrSi₂ (Si site)", "NbSi₂ (Si site)", "MoSi₂ (Si site)", "Mo₃Si (Si site)", "CsCl-type RuSi (Si site)", "RhSi (Si site)", "Pd₂Si (Si site)", "TaSi₂ (Si site)", "WSi₂ (Si site)", "IrSi (Si site)"], "about": "Calculated in the DFT code at 0 K, at r²SCAN's structures, which began from a learned potential's search. The other methods are single points. These solution energies haven't been checked against measurements."}, {"for": ["VSi₂ (Si site)", "CoSi (Si site)"], "about": "The other methods are single points. These solution energies haven't been checked against measurements."}], "members": [{"member": "C49 TiSi₂ (Si site)", "r²SCAN": 2.68, "PBEsol": 2.75, "RPBE": 2.66, "optB86b-vdW": 2.39}, {"member": "TiSi (Si site)", "r²SCAN": 5.11, "PBEsol": 5.04, "RPBE": 4.96, "optB86b-vdW": 4.76}, {"member": "TiSi₂ (Si site)", "r²SCAN": 3.03, "PBEsol": 3.21, "RPBE": 3.05, "optB86b-vdW": 2.75}, {"member": "Ti₅Si₃ (Si site)", "r²SCAN": 6.26, "PBEsol": 6.06, "RPBE": 6.03, "optB86b-vdW": 5.79}, {"member": "VSi₂ (Si site)"}, {"member": "CoSi (Si site)"}, {"member": "CoSi₂ (Si site)", "r²SCAN": 3.15, "PBEsol": 3.02, "RPBE": 2.84, "optB86b-vdW": 2.54}, {"member": "NiSi (Si site)", "r²SCAN": 1.67, "PBEsol": 1.92, "RPBE": 1.65, "optB86b-vdW": 1.41}, {"member": "NiSi₂ (Si site)", "r²SCAN": 1.24, "PBEsol": 1.32, "RPBE": 1.25, "optB86b-vdW": 0.91}, {"member": "Ni₂Si (Si site)", "r²SCAN": 2.87, "PBEsol": 2.93, "RPBE": 2.64, "optB86b-vdW": 2.38}, {"member": "Ni₃Si (Si site)", "r²SCAN": 3.37, "PBEsol": 3.45, "RPBE": 3.1, "optB86b-vdW": 2.86}, {"member": "ZrSi₂ (Si site)", "r²SCAN": 2.07, "PBEsol": 2.26, "RPBE": 2.19, "optB86b-vdW": 1.98}, {"member": "NbSi₂ (Si site)", "r²SCAN": 3.36, "PBEsol": 3.47, "RPBE": 3.39, "optB86b-vdW": 3.01}, {"member": "MoSi₂ (Si site)", "note": "Its own record lists a doubt.", "r²SCAN": 3.63, "PBEsol": 3.64, "RPBE": 3.57, "optB86b-vdW": 3.14}, {"member": "Mo₃Si (Si site)", "r²SCAN": 5.32, "PBEsol": 5.23, "RPBE": 5.16, "optB86b-vdW": 4.79}, {"member": "CsCl-type RuSi (Si site)", "note": "Its own record lists a doubt.", "r²SCAN": 1.18, "PBEsol": 1.47, "RPBE": 1.53, "optB86b-vdW": 1.03}, {"member": "RhSi (Si site)", "r²SCAN": 2.66, "PBEsol": 2.86, "RPBE": 2.67, "optB86b-vdW": 2.38}, {"member": "Pd₂Si (Si site)", "r²SCAN": 0.77, "PBEsol": 1.35, "RPBE": 0.82, "optB86b-vdW": 0.83}, {"member": "TaSi₂ (Si site)", "r²SCAN": 3.58, "PBEsol": 3.6, "RPBE": 3.5, "optB86b-vdW": 3.13}, {"member": "WSi₂ (Si site)", "note": "Its own record lists a doubt.", "r²SCAN": 3.89, "PBEsol": 3.85, "RPBE": 3.77, "optB86b-vdW": 3.33}, {"member": "IrSi (Si site)", "note": "Its own record lists a doubt.", "r²SCAN": 2.75, "PBEsol": 2.85, "RPBE": 2.75, "optB86b-vdW": 2.42}]}, {"quantity": "the migration barrier of the guest and a vacancy as a pair, along the easiest direction, in eV", "methods_and_checks": [{"for": ["C49 TiSi₂ (Si site)", "TiSi (Si site)", "TiSi₂ (Si site)", "CoSi₂ (Si site)", "NiSi (Si site)", "NiSi₂ (Si site)", "ZrSi₂ (Si site)", "NbSi₂ (Si site)", "MoSi₂ (Si site)", "CsCl-type RuSi (Si site)", "RhSi (Si site)", "TaSi₂ (Si site)", "WSi₂ (Si site)", "IrSi (Si site)"], "about": "Calculated in the DFT code at 0 K, at r²SCAN's structures, which began from a learned potential's search. The other methods are single points. In compounds, activation energies were on average 51% off the measured ones, and 9 of 10 were too high. That misses our mark for the values."}, {"for": ["VSi₂ (Si site)", "CoSi (Si site)"], "about": "The other methods are single points. In compounds, activation energies were on average 51% off the measured ones, and 9 of 10 were too high. That misses our mark for the values."}], "members": [{"member": "C49 TiSi₂ (Si site)", "r²SCAN": 1.89, "PBEsol": 1.84, "RPBE": 1.74, "optB86b-vdW": 1.76}, {"member": "TiSi (Si site)", "note": "Its own record lists a doubt.", "r²SCAN": 2.9, "PBEsol": 2.85, "RPBE": 2.8, "optB86b-vdW": 2.88}, {"member": "TiSi₂ (Si site)", "r²SCAN": 1.76, "PBEsol": 1.86, "RPBE": 1.7, "optB86b-vdW": 1.7}, {"member": "VSi₂ (Si site)"}, {"member": "CoSi (Si site)"}, {"member": "CoSi₂ (Si site)", "note": "A host atom's hop limits the path, and atoms can take wrong sites well under its top. Cycles with two host atoms on wrong sites weren't tried, so the barrier is an upper bound. Its own record lists a doubt.", "r²SCAN": 3.57, "PBEsol": 3.4, "RPBE": 3.05, "optB86b-vdW": 3.11}, {"member": "NiSi (Si site)", "note": "A host atom's hop limits the path, and atoms can take wrong sites well under its top. Cycles with two host atoms on wrong sites weren't tried, so the barrier is an upper bound. Its own record lists a doubt.", "r²SCAN": 1.56, "PBEsol": 1.53, "RPBE": 1.44, "optB86b-vdW": 1.42}, {"member": "NiSi₂ (Si site)", "r²SCAN": 2.08, "PBEsol": 1.91, "RPBE": 1.81, "optB86b-vdW": 1.81}, {"member": "ZrSi₂ (Si site)", "r²SCAN": 1.75, "PBEsol": 1.74, "RPBE": 1.64, "optB86b-vdW": 1.67}, {"member": "NbSi₂ (Si site)", "r²SCAN": 1.88, "PBEsol": 1.94, "RPBE": 1.8, "optB86b-vdW": 1.8}, {"member": "MoSi₂ (Si site)", "note": "Its own record lists a doubt.", "r²SCAN": 1.32, "PBEsol": 1.29, "RPBE": 1.23, "optB86b-vdW": 1.2}, {"member": "CsCl-type RuSi (Si site)", "note": "Its own record lists a doubt.", "r²SCAN": 2.41, "PBEsol": 2.38, "RPBE": 2.19, "optB86b-vdW": 2.33}, {"member": "RhSi (Si site)", "note": "A host atom's hop limits the path, and atoms can take wrong sites well under its top. Cycles with two host atoms on wrong sites weren't tried, so the barrier is an upper bound. Its own record lists a doubt.", "r²SCAN": 1.96, "PBEsol": 1.93, "RPBE": 1.84, "optB86b-vdW": 1.93}, {"member": "TaSi₂ (Si site)", "r²SCAN": 2.08, "PBEsol": 2.08, "RPBE": 1.95, "optB86b-vdW": 1.94}, {"member": "WSi₂ (Si site)", "note": "Its own record lists a doubt.", "r²SCAN": 1.4, "PBEsol": 1.41, "RPBE": 1.37, "optB86b-vdW": 1.32}, {"member": "IrSi (Si site)", "note": "A host atom's hop limits the path, and atoms can take wrong sites well under its top. Cycles with two host atoms on wrong sites weren't tried, so the barrier is an upper bound. Its own record lists a doubt.", "r²SCAN": 2.14, "PBEsol": 2.13, "RPBE": 1.98, "optB86b-vdW": 2.17}]}, {"quantity": "the activation energy at a fixed concentration of vacancies, in eV", "methods_and_checks": [{"for": ["C49 TiSi₂ (Si site)", "TiSi (Si site)", "TiSi₂ (Si site)", "CoSi₂ (Si site)", "NiSi (Si site)", "NiSi₂ (Si site)", "ZrSi₂ (Si site)", "NbSi₂ (Si site)", "MoSi₂ (Si site)", "CsCl-type RuSi (Si site)", "RhSi (Si site)", "TaSi₂ (Si site)", "WSi₂ (Si site)", "IrSi (Si site)"], "about": "Calculated in the DFT code at 0 K, at r²SCAN's structures, which began from a learned potential's search. The other methods are single points. In compounds, activation energies were on average 51% off the measured ones, and 9 of 10 were too high. That misses our mark for the values."}, {"for": ["VSi₂ (Si site)", "CoSi (Si site)"], "about": "The other methods are single points. In compounds, activation energies were on average 51% off the measured ones, and 9 of 10 were too high. That misses our mark for the values."}], "members": [{"member": "C49 TiSi₂ (Si site)", "r²SCAN": 0.49, "PBEsol": 0.41, "RPBE": 0.39, "optB86b-vdW": 0.34}, {"member": "TiSi (Si site)", "note": "Its own record lists a doubt.", "r²SCAN": 1.11, "PBEsol": 1.14, "RPBE": 1.12, "optB86b-vdW": 1.13}, {"member": "TiSi₂ (Si site)", "r²SCAN": 0.32, "PBEsol": 0.39, "RPBE": 0.34, "optB86b-vdW": 0.34}, {"member": "VSi₂ (Si site)"}, {"member": "CoSi (Si site)"}, {"member": "CoSi₂ (Si site)", "note": "A host atom's hop limits the path, and atoms can take wrong sites well under its top. Cycles with two host atoms on wrong sites weren't tried, so the barrier is an upper bound. Its own record lists a doubt.", "r²SCAN": 0.2, "PBEsol": 0.15, "RPBE": 0.16, "optB86b-vdW": 0.31}, {"member": "NiSi (Si site)", "note": "A host atom's hop limits the path, and atoms can take wrong sites well under its top. Cycles with two host atoms on wrong sites weren't tried, so the barrier is an upper bound. Its own record lists a doubt.", "r²SCAN": 0.76, "PBEsol": 0.74, "RPBE": 0.74, "optB86b-vdW": 0.81}, {"member": "NiSi₂ (Si site)", "r²SCAN": 0.77, "PBEsol": 0.72, "RPBE": 0.66, "optB86b-vdW": 0.7}, {"member": "ZrSi₂ (Si site)", "r²SCAN": 0.8, "PBEsol": 0.71, "RPBE": 0.69, "optB86b-vdW": 0.66}, {"member": "NbSi₂ (Si site)", "r²SCAN": 0.4, "PBEsol": 0.47, "RPBE": 0.44, "optB86b-vdW": 0.46}, {"member": "MoSi₂ (Si site)", "note": "Its own record lists a doubt.", "r²SCAN": 0.24, "PBEsol": 0.3, "RPBE": 0.33, "optB86b-vdW": 0.31}, {"member": "CsCl-type RuSi (Si site)", "note": "Its own record lists a doubt.", "r²SCAN": 2.7, "PBEsol": 2.61, "RPBE": 2.32, "optB86b-vdW": 2.47}, {"member": "RhSi (Si site)", "note": "A host atom's hop limits the path, and atoms can take wrong sites well under its top. Cycles with two host atoms on wrong sites weren't tried, so the barrier is an upper bound. Its own record lists a doubt.", "r²SCAN": 0.71, "PBEsol": 0.75, "RPBE": 0.66, "optB86b-vdW": 0.73}, {"member": "TaSi₂ (Si site)", "r²SCAN": 0.61, "PBEsol": 0.63, "RPBE": 0.61, "optB86b-vdW": 0.62}, {"member": "WSi₂ (Si site)", "note": "Its own record lists a doubt.", "r²SCAN": 0.51, "PBEsol": 0.49, "RPBE": 0.52, "optB86b-vdW": 0.5}, {"member": "IrSi (Si site)", "note": "A host atom's hop limits the path, and atoms can take wrong sites well under its top. Cycles with two host atoms on wrong sites weren't tried, so the barrier is an upper bound. Its own record lists a doubt.", "r²SCAN": 0.39, "PBEsol": 0.55, "RPBE": 0.32, "optB86b-vdW": 0.44}]}, {"quantity": "the binding energy of the lowest pair of the guest and a vacancy, positive where they attract, in eV", "methods_and_checks": [{"for": ["C49 TiSi₂ (Si site)", "TiSi (Si site)", "TiSi₂ (Si site)", "CoSi₂ (Si site)", "NiSi (Si site)", "NiSi₂ (Si site)", "ZrSi₂ (Si site)", "NbSi₂ (Si site)", "MoSi₂ (Si site)", "CsCl-type RuSi (Si site)", "RhSi (Si site)", "TaSi₂ (Si site)", "WSi₂ (Si site)", "IrSi (Si site)"], "about": "Calculated in the DFT code at 0 K, at r²SCAN's structures, which began from a learned potential's search. The other methods are single points. In compounds, activation energies were on average 51% off the measured ones, and 9 of 10 were too high. That misses our mark for the values."}, {"for": ["VSi₂ (Si site)", "CoSi (Si site)"], "about": "The other methods are single points. In compounds, activation energies were on average 51% off the measured ones, and 9 of 10 were too high. That misses our mark for the values."}], "members": [{"member": "C49 TiSi₂ (Si site)", "r²SCAN": 1.4, "PBEsol": 1.43, "RPBE": 1.36, "optB86b-vdW": 1.42}, {"member": "TiSi (Si site)", "note": "Its own record lists a doubt.", "r²SCAN": 1.79, "PBEsol": 1.71, "RPBE": 1.68, "optB86b-vdW": 1.75}, {"member": "TiSi₂ (Si site)", "r²SCAN": 1.45, "PBEsol": 1.48, "RPBE": 1.36, "optB86b-vdW": 1.37}, {"member": "VSi₂ (Si site)"}, {"member": "CoSi (Si site)"}, {"member": "CoSi₂ (Si site)", "note": "A host atom's hop limits the path, and atoms can take wrong sites well under its top. Cycles with two host atoms on wrong sites weren't tried, so the barrier is an upper bound. Its own record lists a doubt.", "r²SCAN": 3.37, "PBEsol": 3.25, "RPBE": 2.88, "optB86b-vdW": 2.81}, {"member": "NiSi (Si site)", "note": "A host atom's hop limits the path, and atoms can take wrong sites well under its top. Cycles with two host atoms on wrong sites weren't tried, so the barrier is an upper bound. Its own record lists a doubt.", "r²SCAN": 0.79, "PBEsol": 0.79, "RPBE": 0.7, "optB86b-vdW": 0.61}, {"member": "NiSi₂ (Si site)", "r²SCAN": 1.31, "PBEsol": 1.19, "RPBE": 1.16, "optB86b-vdW": 1.12}, {"member": "ZrSi₂ (Si site)", "r²SCAN": 0.96, "PBEsol": 1.03, "RPBE": 0.96, "optB86b-vdW": 1.01}, {"member": "NbSi₂ (Si site)", "r²SCAN": 1.48, "PBEsol": 1.46, "RPBE": 1.36, "optB86b-vdW": 1.34}, {"member": "MoSi₂ (Si site)", "note": "Its own record lists a doubt.", "r²SCAN": 1.08, "PBEsol": 0.99, "RPBE": 0.9, "optB86b-vdW": 0.89}, {"member": "CsCl-type RuSi (Si site)", "note": "Its own record lists a doubt.", "r²SCAN": -0.29, "PBEsol": -0.23, "RPBE": -0.13, "optB86b-vdW": -0.13}, {"member": "RhSi (Si site)", "note": "A host atom's hop limits the path, and atoms can take wrong sites well under its top. Cycles with two host atoms on wrong sites weren't tried, so the barrier is an upper bound. Its own record lists a doubt.", "r²SCAN": 1.25, "PBEsol": 1.18, "RPBE": 1.18, "optB86b-vdW": 1.2}, {"member": "TaSi₂ (Si site)", "r²SCAN": 1.47, "PBEsol": 1.44, "RPBE": 1.34, "optB86b-vdW": 1.32}, {"member": "WSi₂ (Si site)", "note": "Its own record lists a doubt.", "r²SCAN": 0.89, "PBEsol": 0.92, "RPBE": 0.85, "optB86b-vdW": 0.82}, {"member": "IrSi (Si site)", "note": "A host atom's hop limits the path, and atoms can take wrong sites well under its top. Cycles with two host atoms on wrong sites weren't tried, so the barrier is an upper bound. Its own record lists a doubt.", "r²SCAN": 1.75, "PBEsol": 1.58, "RPBE": 1.66, "optB86b-vdW": 1.73}]}]}